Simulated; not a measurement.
{"formula": "VSeS", "space_group": "R-3m", "property": "magnetic ground state among collinear orders", "method": {"name": "r²SCAN+rVV10", "program": "dft", "known_error": "On metals of V to Ni other than oxides and halides in our tests, it told rightly whether a magnet has a net moment or is an antiferromagnet in 82 of 96, made strong magnets' net moments 14% too large on average, and gave moments to 13 of 22 that have no magnetic order. Its competing phases and elements may have used any of our builds. Put on one zero, their energies agreed within 0.13 meV per atom in nine of ten, but about one magnetic run in fifty ended in another state."}, "notes": ["The moments are spins alone, and a site's is that within a sphere whose radius is about 0.4 of its atom's shortest bond.", "The polarisation is averaged over about 0.1 eV.", "Moments that are too large can reverse the polarisation's sign, as they do in iron.", "In our tests, without rVV10, r²SCAN made most magnetic metals' net moments too large, a few by over half. A weak moment can be several times too large, and even a large one may not be real.", "Without a U, r²SCAN+rVV10 can turn an insulating sulfide or selenide with moments into a metal, as r²SCAN did GaV₄S₈ in our tests, though most such metals had no gap in HSE06 either."], "caution": "Some of these results are doubtful; see the notes after them.", "structure": {"cell": {"a": 3.328, "c": 36.158}, "sites": [["V", "6c", 0, 0, 0.0769], ["Se", "6c", 0, 0, 0.2119], ["S", "6c", 0, 0, 0.3731]], "relaxed_in": "r²SCAN+rVV10", "starting_structure": "a calculated one from the Alexandria database"}, "values": {"magnetic_order": "ferromagnetic", "kind_of_order_is_decided_in_this_method": false, "net_moment_μB_per_formula_unit": 1.04, "magnetisation_T": 0.21, "site_moments_μB": {"V": 1.11, "Se": -0.15, "S": -0.08}, "spin_polarisation_at_fermi_level_percent": 79, "list_of_orders": [{"order": "parallel spins", "energy_meV_per_magnetic_atom": 0}, {"order": "spins opposed in none of the V–V pairs at 3.33 Å, none at 5.56 Å and all at 6.77 Å", "energy_meV_per_magnetic_atom": 1.3}, {"order": "spins opposed in none of the V–V pairs at 3.33 Å, all at 5.56 Å and none at 6.77 Å", "energy_meV_per_magnetic_atom": 1.8}, {"order": "spins opposed in none of the V–V pairs at 3.33 Å, all at 5.56 Å and all at 6.77 Å", "energy_meV_per_magnetic_atom": 3.2}]}, "ground_state": {"method": "r²SCAN+rVV10", "program": "dft", "energy_above_hull_meV_per_atom": 43}, "notes_on_the_results": {"notes": ["By their coarse meshes of k-points, the list's energies can be several meV off.", "The crystal's relaxation began in space group C2/m with 6 atoms in the primitive cell, and ended within 0.03 Å of the higher symmetry of space group R-3m.", "The magnetic order is undecided, since the lowest states are too close to rank with confidence. One of them has opposed spins and no net moment, and the values are for another.", "This is the lowest state found from 17 collinear starts. The list's distances and energies, per V, are from rougher runs with fewer k-points, on the structure relaxed from parallel spins. With the two compared states relaxed and with the full k-points, the best other state lies 1.3 meV per V higher. The list leaves out further states, from +49 up."]}}